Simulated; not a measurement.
{"formula": "BaTi6O11", "space_group": "Cmc2_1", "property": "relaxed structure and formation energy", "method": {"name": "r²SCAN+U (U = 1.4 eV on Ti)", "program": "dft", "known_error": "On oxides and halides with a U in our tests, it missed measured formation enthalpies by 0.03 eV per atom and volumes by 1% on average. Its competing phases and elements may have used any of our builds. Put on one zero, their energies agreed within 0.13 meV per atom in nine of ten, but about one magnetic run in fifty ended in another state."}, "notes": ["A learned potential took the relaxation's first steps, and DFT finished it. No distortion of lower symmetry was looked for, except any that an order of spins or orbitals brings, so the crystal may be unstable against one.", "The hull is built from a list of measured and predicted phases of these elements, in the same method. Most of those were relaxed by a learned potential and then loosely by DFT, which in a few left the potential's cell as it was.", "The energies of the metals with a U, and of O₂, F₂ and Cl₂, each have a shift that is fitted to measured formation enthalpies.", "A label such as Ba1 counts that element's sites, in the structure's order.", "The formation energy is relative to bcc Ba, Ti's fitted energy and O₂'s fitted energy.", "Our list of phases has no other structure of this formula, so none was compared.", "The relaxed crystal is itself among the listed phases, one from the Materials Project.", "In our tests on six oxides and oxyhalides of Ti or V with one d electron, the gap in r²SCAN with a U was 0.1 to 0.7 eV too narrow in three, but about 0.8 too wide in the three whose measured gaps are only 0.1 to 0.2 eV.", "r²SCAN+U can choose the wrong magnetic order, or give one to a crystal that really has none.", "A U can give moments to a compound with one d electron that really has none, as it does the metal SrVO₃, and VO₂, whose ions really pair."], "caution": "Some of these results are doubtful; see the notes after them.", "structure": {"cell": {"a": 11.847, "b": 10.112, "c": 14.194}, "sites": [["Ba", "4a", 0, 0.0724, -0.0043], ["Ba", "4a", 0, 0.4052, 0.1708], ["Ti", "4a", 0, 0.2672, 0.5764], ["Ti", "4a", 0, 0.4097, 0.9107], ["Ti", "8b", 0.1279, 0.1762, 0.7572], ["Ti", "8b", 0.1243, 0.3166, 0.3943], ["Ti", "8b", 0.233, 0.0645, 0.2285], ["Ti", "8b", 0.2423, 0.2525, 0.0749], ["Ti", "8b", 0.2446, 0.4313, 0.9264], ["O", "4a", 0, 0.1298, 0.6745], ["O", "4a", 0, 0.2488, 0.8381], ["O", "4a", 0, 0.2592, 0.3253], ["O", "4a", 0, 0.4109, 0.4817], ["O", "8b", 0.1304, 0.1683, 0.498], ["O", "8b", 0.1241, 0.3371, 1.0016], ["O", "8b", 0.1297, 0.4981, 0.3318], ["O", "8b", 0.1364, 0.1514, 0.1491], ["O", "8b", 0.1373, 0.3407, 0.6605], ["O", "8b", 0.1446, 0.0133, 0.8294], ["O", "8b", 0.2512, 0.1047, 0.6681], ["O", "8b", 0.2432, 0.3984, 0.4844], ["O", "8b", 0.2514, 0.2178, 0.3253]], "relaxed_in": "r²SCAN+U (U = 1.4 eV on Ti)", "before_relaxation": {"source": "a calculated one from the Materials Project", "space_group": "Cmc2_1", "cell": {"a": 11.721, "b": 10.103, "c": 14.298}, "sites": [["Ba", "4a", 0, 0.0808, 0], ["Ba", "4a", 0, 0.4036, 0.1713], ["Ti", "4a", 0, 0.2579, 0.572], ["Ti", "4a", 0, 0.4203, 0.9143], ["Ti", "8b", 0.1254, 0.1733, 0.7577], ["Ti", "8b", 0.1252, 0.3203, 0.4002], ["Ti", "8b", 0.2345, 0.0761, 0.2239], ["Ti", "8b", 0.2479, 0.2544, 0.0732], ["Ti", "8b", 0.2477, 0.4272, 0.9236], ["O", "4a", 0, 0.1202, 0.675], ["O", "4a", 0, 0.2509, 0.8334], ["O", "4a", 0, 0.2615, 0.3309], ["O", "4a", 0, 0.4147, 0.4874], ["O", "8b", 0.1228, 0.1597, 0.4958], ["O", "8b", 0.1232, 0.3411, 0.9977], ["O", "8b", 0.1272, 0.4981, 0.3332], ["O", "8b", 0.1315, 0.1617, 0.1512], ["O", "8b", 0.1319, 0.3382, 0.6603], ["O", "8b", 0.1431, 0.0136, 0.8247], ["O", "8b", 0.2453, 0.0977, 0.668], ["O", "8b", 0.2459, 0.3991, 0.4866], ["O", "8b", 0.249, 0.2239, 0.3254]]}}, "values": {"formation_energy_eV_per_atom": -3.24, "energy_above_hull_meV_per_atom": 24, "band_gap_eV": 0.65, "gap_is_direct": true, "least_direct_gap_eV": 0.65, "density_g_per_cm3": 4.69, "volume_Å3_per_atom": 11.81, "magnetic_order": "antiferromagnetic", "kind_of_order_is_decided_in_this_method": true, "net_moment_μB_per_formula_unit": 0.0, "dimensions_of_bonding": 3, "is_polar": true, "nearest_neighbours_Å": {"Ti–O": 1.83, "Ba–O": 2.64}, "neighbours": {"Ba1 and Ba2": "12 O at 2.64 to 3.27 Å [BaO₁₂ cuboctahedron]", "Ti1 and Ti2": "6 O at 1.93 to 2.15 Å [TiO₆ octahedron, angles 81 to 98°]", "Ti3, Ti4 and Ti7": "6 O at 1.86 to 2.16 Å [TiO₆ octahedron, uneven bonds, angles 79 to 104°]", "Ti5": "6 O at 1.83 to 2.29 Å [TiO₆ octahedron, uneven bonds, angles 74 to 108°]", "Ti6": "6 O at 1.93 to 2.10 Å [TiO₆ octahedron, angles 84 to 94°]", "O1, O10, O11 and O12": "3 Ti at 1.91 to 2.07 Å and 1 Ba at 2.95 to 3.26 Å", "O2": "3 Ti (1 at 1.93 and 2 at 2.04 Å) and 1 Ba at 2.86 Å", "O3": "2 Ti at 1.86 Å (105° apart) and 1 Ba at 2.64 Å", "O4": "4 Ti (1 at 1.98, 1 at 2.08 and 2 at 2.15 Å) and 1 Ba at 3.27 Å", "O5": "4 Ti at 2.03 to 2.15 Å and 1 Ba at 2.88 Å", "O6": "3 Ti (1 at 1.94, 1 at 2.02 and 1 at 2.09 Å) and 2 Ba at 2.90 and 3.05 Å", "O7 and O9": "4 Ti at 2.04 to 2.29 Å and 1 Ba at 2.91 to 3.04 Å", "O8": "2 Ti at 1.83 and 1.93 Å (101° apart) and 2 Ba at 2.83 and 3.05 Å", "O13": "4 Ti (1 at 2.03, 1 at 2.06 and 2 at 2.08 Å)"}, "shortest_distances_of_other_pairs_Å": {"Ti–Ti": 2.76, "Ba–Ti": 3.49}, "lowest_mixture_of_other_formulas": [{"formula": "Ba2Ti13O22", "space_group": "C2/m", "share_of_atoms": 0.548, "formation_energy_eV_per_atom": -3.213, "structure_is_from": "the Materials Project"}, {"formula": "BaTi6O12", "space_group": "C2/m", "share_of_atoms": 0.399, "formation_energy_eV_per_atom": -3.32, "structure_is_from": "the Materials Project"}, {"formula": "Ba4Ti12O27", "space_group": "C2/m", "share_of_atoms": 0.053, "formation_energy_eV_per_atom": -3.366, "structure_is_from": "the Materials Project"}], "energy_above_that_mixture_meV_per_atom": 24}, "notes_on_the_results": {"notes": ["Through its 12 O, Ba1 shares faces with 1 Ba and 6 Ti, edges with 2 Ti, and corners with 14 Ti. Through its 12 O, Ba2 shares faces with 1 Ba and 6 Ti, edges with 3 Ti, and corners with 14 Ti. Through its 6 O, each Ti shares faces with 0 to 2 Ba and 0 to 1 Ti, edges with 0 to 1 Ba and 3 to 6 Ti, and corners with 0 to 3 Ba and 3 to 7 Ti (Ti–O–Ti 119 to 178°).", "Occupations of the d shells' natural orbitals, out of 1 for each spin, with U = 1.4 eV on Ti: Ti1, majority 0.93, 0.25, 0.17 × 2, 0.16 and minority 0.22, 0.17, 0.11 × 2, 0.09; Ti2, majority 0.87, 0.25, 0.20, 0.15, 0.12 and minority 0.23, 0.19, 0.12, 0.10 × 2; Ti3, majority 0.71, 0.26, 0.24, 0.15, 0.12 and minority 0.24, 0.23, 0.14, 0.11, 0.10; Ti4, majority 0.84, 0.27, 0.20, 0.15, 0.14 and minority 0.24, 0.20, 0.13, 0.12, 0.08. Other sites are left out.", "The electrons with a U may settle in several states, and this is the lowest that a search found in this cell.", "The band gap is direct, at the zone-boundary point k = (1, 0, 0). The valence bands are as high at a point near k = (0.67, 0, 0.5), to within 0.01 eV. Here k is in the reciprocal axes of the conventional cell."]}, "run_times": {"relaxation_and_ground_state": ["The learned potential PET-MAD, first guess at the structure, which DFT may not use (72 atoms): 25 s on 4 vCPUs (AMD EPYC).", "r²SCAN+U single point, 13 runs (72 atoms, spin-polarised): from 3.0 min (32 k-points, light settings) to 20 min (16 k-points) on 16 vCPUs (AMD EPYC), summing to 84 min.", "r²SCAN+U single point, 3 runs (144 atoms, 16 k-points, spin-polarised, light settings): 4.3 to 6.8 min each on 32 vCPUs, summing to 17 min.", "r²SCAN+U search for the lowest filling of the orbitals, 2 runs (72 atoms, 4 k-points, spin-polarised, light settings): 46 s to 4.5 min each on 16 vCPUs (AMD EPYC).", "r²SCAN+U single point, 67 runs: from 24 s (72 atoms, 8 k-points, spin-polarised, light settings) to 4.7 min (144 atoms, 16 k-points, spin-polarised, light settings) on 16 vCPUs, summing to 2.0 h.", "r²SCAN+U relaxation, 5 runs (72 atoms, 32 k-points, spin-polarised): from 3.5 min (9 steps) to 16 min (26 steps) on 16 vCPUs (AMD EPYC), summing to 35 min.", "r²SCAN+U single point with band energies, 2 runs (72 atoms, 48 k-points, spin-polarised): 6.1 min (bands at 20 k-points) and 7.8 min (bands at 73 k-points) on 16 vCPUs.", "Together these used 78 vCPU-hours."]}}